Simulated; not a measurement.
{"material": "CoAl(110) on Hf-ended HfB₂(0001) (aluminium diboride structure)", "family": "metal films on borides", "design": {"metal": "CoAl(110)", "substrate": "HfB2(0001):Hf"}, "interface": "CoAl(110) on Hf-ended HfB₂(0001) (aluminium diboride structure)", "metal_structure": "caesium chloride", "model": "A clean film on a clean face, at 0 K. It is strained to a common cell with at least six of its atoms to a layer, and never to a smaller one or a multiple of that, even where the two lattices match, so it usually meets the face at many different sites. The work of adhesion is the work to part them, or twice the metal's surface energy if that is less. The contact angle follows from it by the Young–Dupré equation.", "method": "r²SCAN+rVV10 with PAW at 450 eV, in the DFT code. The learned potential PET-MAD searched for the face's reconstruction and the film's placing, and DFT relaxed the lowest that it found, with the ceramic's lower half held and the film's outer layers rigid. There is no dipole correction. Each material's crystal and surface energy, and an insulator's band edges, were calculated once beforehand, and aren't among this design's timed runs.", "check_against_measurements": {"summary": "The work of adhesion was compared with published wetting, mostly read at second hand (Samsonov 1973, Passerone 2006 and 2007, and others). Nearly all is of liquid drops, whose works were divided by 0.78, the median ratio of the liquids' measured tensions to the calculated surface energies. On 18 pairs, changes were 1.21 J/m² off, against 1.36 for predicting none. All 18 were calculated to wet fully, though 13 were measured at over 90°, perhaps on oxidised faces. Each value is then twice the metal's surface energy, whatever the substrate. With one disputed pair, Cu on TiB₂, the method is no better than predicting no change. The height is unchecked. Those pairs are all on TiB₂, ZrB₂ and HfB₂, so the other borides are unchecked, as are films of Sb, Bi and compounds.", "properties": {"work of adhesion": {"bar": "missed, with an error in a change of 1.21 J/m² where at most 0.45 was allowed, and 55% of signs right where 80% were needed", "least_change_taken_as_resolved": "1.3 J/m²"}}}, "known_limit": "The work to part is the strained film's, while the metal's surface energy is the unstrained one. The contact angle, the cap on the work of adhesion and any interface energy therefore mix the two, and may be biased where the strain changes the film's area by over 5%, as it does in this cell. The size of that bias wasn't calculated.", "warnings": ["The film is perfectly ordered, and none of its elements is let gather at a face. Its contact angle is only formal."], "work_of_adhesion_J_per_m2": 4.66, "work_to_part_J_per_m2": 4.66, "work_to_part_before_sides_relax_J_per_m2": 4.89, "work_to_part_by_PET_MAD_J_per_m2": 4.47, "contact_angle_degrees": 42, "metal_surface_energy_J_per_m2": 2.67, "ceramic_surface_energy_mean_of_both_faces_J_per_m2": 4.41, "first_layer_above_highest_ceramic_atom_angstrom": 2.38, "first_layer_to_nearest_ceramic_atom": {"Al–Hf": {"least_angstrom": 2.83, "mean_angstrom": 2.87}, "Al–B": {"least_angstrom": 4.13, "mean_angstrom": 4.18}, "Co–Hf": {"least_angstrom": 2.48, "mean_angstrom": 2.55}, "Co–B": {"least_angstrom": 4.11, "mean_angstrom": 4.27}}, "in_the_top_angstrom_of_a_cell_of_the_bare_face": "1 Hf", "area_angstrom2": 42.5, "film_principal_strains": [-0.0174, -0.0373], "angle_as_laid_between_film_shortest_in_plane_bond_and_face_shortest_repeat_degrees": 25.3, "k_mesh": [5, 3, 1], "crystals": ["CoAl is indexed in Pm-3m, with a = 2.818 Å, as DFT relaxed it. It started from the Materials Project's entry mp-284, which PET-MAD relaxed first."], "structure_relaxed_by_PET_MAD": {"cell_angstrom": [[4.699, 2.713, 0.0], [-6.265, 5.425, 0.0], [0.0, 0.0, 28.039]], "elements": ["Hf", "Hf", "Hf", "Hf", "Hf", "B", "B", "B", "B", "B", "B", "B", "B", "B", "B", "Hf", "Hf", "Hf", "Hf", "Hf", "B", "B", "B", "B", "B", "B", "B", "B", "B", "B", "Hf", "Hf", "Hf", "Hf", "Hf", "B", "B", "B", "B", "B", "B", "B", "B", "B", "B", "Al", "Al", "Al", "Al", "Co", "Co", "Co", "Co", "Al", "Al", "Al", "Al", "Co", "Co", "Co", "Co", "Al", "Al", "Al", "Al", "Co", "Co", "Co", "Co", "Al", "Al", "Al", "Al", "Co", "Co", "Co", "Co"], "positions_angstrom": [[-3.127, 5.43, 14.102], [-1.566, 2.714, 14.039], [0.001, 5.431, 14.056], [-6.267, 5.425, 14.003], [1.575, 2.708, 14.143], [-3.131, 3.621, 12.359], [3.129, 3.618, 12.364], [0.006, 3.616, 12.365], [-1.564, 6.327, 12.36], [-4.694, 6.334, 12.366], [-1.568, 4.522, 12.36], [0.003, 1.812, 12.365], [1.566, 4.516, 12.366], [-4.695, 4.52, 12.361], [-3.137, 7.233, 12.366], [-3.133, 5.428, 10.624], [-1.566, 2.713, 10.624], [0.001, 5.425, 10.623], [-0.0, 0.002, 10.623], [1.566, 2.714, 10.625], [-3.132, 3.617, 8.891], [3.132, 3.617, 8.891], [0.0, 3.617, 8.891], [-1.566, 6.33, 8.891], [1.566, 0.904, 8.891], [-1.566, 4.521, 8.891], [0.0, 1.808, 8.891], [1.566, 4.521, 8.891], [-4.698, 4.521, 8.891], [3.132, 1.808, 8.891], [-3.132, 5.425, 7.114], [-1.566, 2.713, 7.114], [0.0, 5.425, 7.114], [0.0, 0.0, 7.114], [1.566, 2.713, 7.114], [-3.132, 3.617, 5.5], [3.133, 3.617, 5.5], [0.001, 3.617, 5.5], [-1.566, 6.33, 5.5], [1.567, 0.905, 5.5], [-1.567, 4.521, 5.5], [-0.001, 1.808, 5.5], [1.566, 4.521, 5.5], [-4.699, 4.521, 5.5], [3.132, 1.808, 5.5], [-2.746, 7.307, 16.47], [-4.668, 10.7, 16.505], [-0.317, 8.705, 16.48], [-2.304, 12.08, 16.506], [-0.578, 6.342, 16.406], [-2.498, 9.679, 16.364], [1.815, 7.614, 16.561], [-4.884, 8.365, 16.646], [-1.719, 5.633, 18.508], [-3.663, 9.026, 18.524], [0.606, 6.975, 18.51], [-1.36, 10.356, 18.528], [-1.533, 7.998, 18.546], [-3.491, 11.39, 18.559], [0.817, 9.355, 18.544], [-5.84, 10.034, 18.559], [-2.707, 7.318, 20.546], [-4.665, 10.709, 20.546], [-0.358, 8.674, 20.546], [-2.316, 12.065, 20.546], [-0.554, 6.301, 20.546], [-2.512, 9.692, 20.546], [1.795, 7.657, 20.546], [-4.861, 8.335, 20.546], [-1.728, 5.622, 22.539], [-3.686, 9.013, 22.539], [0.621, 6.979, 22.539], [-1.337, 10.37, 22.539], [-1.533, 7.996, 22.539], [-3.49, 11.387, 22.539], [0.816, 9.352, 22.539], [-5.84, 10.031, 22.539]]}, "structure_relaxed_by_DFT": {"cell_angstrom": [[4.699, 2.713, 0.0], [-6.265, 5.425, 0.0], [0.0, 0.0, 28.039]], "elements": ["Hf", "Hf", "Hf", "Hf", "Hf", "B", "B", "B", "B", "B", "B", "B", "B", "B", "B", "Hf", "Hf", "Hf", "Hf", "Hf", "B", "B", "B", "B", "B", "B", "B", "B", "B", "B", "Hf", "Hf", "Hf", "Hf", "Hf", "B", "B", "B", "B", "B", "B", "B", "B", "B", "B", "Al", "Al", "Al", "Al", "Co", "Co", "Co", "Co", "Al", "Al", "Al", "Al", "Co", "Co", "Co", "Co", "Al", "Al", "Al", "Al", "Co", "Co", "Co", "Co", "Al", "Al", "Al", "Al", "Co", "Co", "Co", "Co"], "positions_angstrom": [[-3.126, 5.416, 14.099], [-1.554, 2.684, 14.056], [-0.012, 5.442, 14.075], [-6.27, 5.425, 14.014], [1.57, 2.706, 14.104], [-3.129, 3.613, 12.376], [3.13, 3.614, 12.373], [0.001, 3.617, 12.377], [-1.564, 6.323, 12.372], [-4.697, 6.325, 12.375], [-1.566, 4.514, 12.375], [0.002, 1.808, 12.374], [1.564, 4.519, 12.377], [-4.695, 4.516, 12.373], [-3.131, 7.229, 12.373], [-3.131, 5.422, 10.643], [-1.565, 2.71, 10.643], [-0.0, 5.424, 10.643], [0.001, -0.001, 10.643], [1.566, 2.711, 10.647], [-3.132, 3.617, 8.891], [3.132, 3.617, 8.891], [0.0, 3.617, 8.891], [-1.566, 6.33, 8.891], [1.566, 0.904, 8.891], [-1.566, 4.521, 8.891], [0.0, 1.808, 8.891], [1.566, 4.521, 8.891], [-4.698, 4.521, 8.891], [3.132, 1.808, 8.891], [-3.132, 5.425, 7.114], [-1.566, 2.713, 7.114], [0.0, 5.425, 7.114], [0.0, 0.0, 7.114], [1.566, 2.713, 7.114], [-3.132, 3.617, 5.5], [3.133, 3.617, 5.5], [0.001, 3.617, 5.5], [-1.566, 6.33, 5.5], [1.567, 0.905, 5.5], [-1.567, 4.521, 5.5], [-0.001, 1.808, 5.5], [1.566, 4.521, 5.5], [-4.699, 4.521, 5.5], [3.132, 1.808, 5.5], [-2.738, 7.317, 16.482], [-4.669, 10.716, 16.515], [-0.33, 8.703, 16.493], [-2.314, 12.087, 16.517], [-0.576, 6.342, 16.42], [-2.503, 9.687, 16.378], [1.808, 7.63, 16.521], [-4.885, 8.37, 16.564], [-1.726, 5.638, 18.504], [-3.675, 9.029, 18.506], [0.609, 6.986, 18.506], [-1.353, 10.37, 18.509], [-1.537, 8.007, 18.538], [-3.489, 11.389, 18.543], [0.815, 9.362, 18.526], [-5.847, 10.049, 18.541], [-2.71, 7.326, 20.544], [-4.667, 10.717, 20.544], [-0.36, 8.682, 20.544], [-2.318, 12.073, 20.544], [-0.556, 6.309, 20.544], [-2.514, 9.7, 20.544], [1.793, 7.665, 20.544], [-4.863, 8.343, 20.544], [-1.731, 5.631, 22.536], [-3.688, 9.022, 22.536], [0.619, 6.987, 22.536], [-1.339, 10.378, 22.536], [-1.535, 8.004, 22.536], [-3.493, 11.395, 22.536], [0.814, 9.361, 22.536], [-5.842, 10.039, 22.536]]}, "run_times": ["search of a film's placings with PET-MAD (77 atoms): 30 s on 16 vCPUs (AMD EPYC).", "r²SCAN+rVV10 relaxation of a slab, 5 runs (32 to 77 atoms): 36 to 96 s each on 16 vCPUs (AMD EPYC, Intel Xeon)."]}